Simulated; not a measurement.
{"formula": "NiP2", "space_group": "C2/c", "property": "band gap under pressure", "method": {"name": "r²SCAN, from cells of slightly less and more volume with the shape and atoms relaxed, at 0 K", "program": "dft", "known_error": "In our tests of r²SCAN on nine mostly stiff crystals without moments, the gap's dE/d ln V was on average 1.0 eV from the measured one and its dE/dP 7 meV per GPa, though a soft crystal's error per GPa can be many times that."}, "notes": ["The remaining notes are on the crystal's structure and ground state.", "A real form can lie above another if it is made at high pressure or temperature. DFT can also misrank two forms, as r²SCAN puts rutile above anatase, and hcp Co above bcc."], "caution": "The crystal's structure or ground state is in some doubt; see the notes after the results.", "values": {"gap_slope_with_pressure_meV_per_GPa": -23.2, "gap_slope_with_log_volume_eV": 2.36, "least_direct_gap_slope_with_log_volume_eV": 2.69, "hydrostatic_bulk_modulus_GPa": 101}, "structure": {"cell": {"a": 6.472, "b": 5.574, "c": 5.596, "beta": 119.16}, "sites": [["Ni", "4c", 0.25, 0.25, 0], ["P", "8f", 0.1953, 0.115, 0.3332]], "relaxed_in": "r²SCAN", "starting_structure": "a measured one from the Crystallography Open Database"}, "ground_state": {"method": "r²SCAN", "program": "dft", "energy_above_hull_meV_per_atom": 20, "band_gap_eV": 0.49, "magnetic_order": "none"}, "notes_on_the_results": {"notes": ["With 2% less and more volume (steps of 0.02 in ln V), and the shape and atoms relaxed, the pressure changes by +2.10 and −1.96 GPa, which is a bulk modulus of 101 GPa. Each 1% of volume changes a by 0.64%, b by 0.12% and c by 0.16%, and the angles too.", "The r²SCAN gap changes by −48 meV when squeezed and by +47 meV when stretched, so dE/d ln V is 2.36 eV and dE/dP is −23.2 meV per GPa.", "The least direct gap changes by −55 meV when squeezed and by +53 meV when stretched, so its dE/d ln V is 2.69 eV and its dE/dP is −26.5 meV per GPa.", "The remaining notes are on the crystal's structure and ground state.", "The crystal lies 20 meV per atom above another structure of this formula, one built by analogy with a form of CoP₂, in space group Pnnm.", "In r²SCAN, a gap as narrow as this crystal's is often half the real one, or less."]}, "run_times": {"this_property": ["r²SCAN relaxation in a fixed cell, 7 runs (6 atoms, 441 k-points): from 6 s (3 steps) to 9 s (2 steps) on 16 vCPUs (AMD EPYC), summing to 52 s.", "r²SCAN single point with band energies, 3 runs (6 atoms, bands at 100 k-points): from 9 s to 15 s (both of those: 240 k-points) on 4 vCPUs (AMD EPYC), summing to 33 s.", "Together these used 16 vCPU-minutes."]}}